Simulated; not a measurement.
{"formula": "TiSiO4", "space_group": "F-43m", "property": "point defect", "of": {"defect": "Co on Ti's site"}, "method": {"name": "HSE06 supercell at one k-point, with the atoms held where r²SCAN left them after a search in PBEsol, and corrected for its size", "program": "VASP 6.6.1, with our DFT code for the band gap and the permittivities, and pydefect 0.10.1 for the correction", "known_error": "Twelve levels of V to Ni in five semiconductors, none an oxide or halide, lay 0.2 eV too near the valence band on average and up to 0.75."}, "notes": ["VASP then ran HSE06 on five of the defect's structures and on the perfect cell, with the atoms held. Those are the states that were stable in r²SCAN or might become so, with any other spin that lay lowest in PBEsol but that neither of the two could hold, and the hybrid hasn't tested any other charge. The valence-band top is the perfect cell's highest level, moved by r²SCAN's step from its k-point to the true top, and the gap of 5.9 eV is HSE06's by our DFT code.", "Where Co has a partly filled d or f shell, its levels are less sure, since its structures and spins come from semilocal functionals, and a hybrid too can misplace such a shell.", "Only the nearest neighbours are listed, so longer bonds may be left out.", "The remaining notes are on the crystal's structure and ground state.", "In a wide-gap oxide of Ti, V, Nb, Ta, Mo or W, the gap in r²SCAN is typically 0 to 15% below the measured edge of absorption, by our tests."], "caution": "Some of these results are doubtful; see the notes after them.", "structure": {"cell": {"a": 7.89}, "sites": [["Ti", "4a", 0, 0, 0], ["Si", "4c", 0.25, 0.25, 0.25], ["O", "16e", 0.1316, 0.1316, 0.1316]], "relaxed_in": "r²SCAN", "starting_structure": "a calculated one from the Alexandria database"}, "values": {"host_band_gap_eV": 5.86, "stable_charges": [0, -1, -2], "further_charges_may_be_stable": true, "transition_levels": [{"charges": "0/-1", "above_valence_band_eV": 2.31, "below_conduction_band_eV": 3.55}, {"charges": "-1/-2", "above_valence_band_eV": 4.83, "below_conduction_band_eV": 1.02}]}, "ground_state": {"method": "r²SCAN", "program": "our DFT code", "energy_above_hull_meV_per_atom": 85, "magnetic_order": "none"}, "notes_on_the_results": {"notes": ["Charges from +3 to −3 were calculated, in a supercell of 48 atoms whose images lie 11.2 Å apart. There, at one mean-value k-point, away from Γ, VASP relaxed 39 defect structures with PBEsol, and then, with r²SCAN, the best at each charge that the defect held. A relaxation stops, often at its first step in the second functional, once it is predicted to gain under 4 meV more in the first or 8 meV in the second, and that gain is counted. One that runs out of steps may have up to 50 meV left. The size correction (after Kumagai and Oba) uses a static permittivity of 4.7.", "As the Fermi level rises through the gap, the defect's charge goes from 0 to −1, then −2. (0/−1) lies 2.31 eV above the valence-band top and 3.55 eV below the conduction-band bottom. (−1/−2) lies 4.83 eV above the valence-band top and 1.02 eV below the conduction-band bottom. No positive state was found to be stable in the gap.", "Counting from the valence-band top, the study from r²SCAN's energies, in the same gap, has (0/−1) at 3.01 eV; (−1/−2) at 5.13 eV.", "At a charge of −1, with four unpaired electrons and 82% of the atoms' spin on one Co, it has 4 O at 1.83 Å, where Ti had 4 O at 1.80 Å. At a charge of −2, with three unpaired electrons and 94% of the atoms' spin on one Co, it has 4 O at 1.92 Å, where Ti had 4 O at 1.80 Å. At a charge of 0, with five unpaired electrons and 69% of the atoms' spin on one Co, it has 4 O at 1.77 Å, where Ti had 4 O at 1.80 Å.", "At a charge of −2, HSE06 leaves a force of 0.8 eV/Å, net of any in the perfect cell, on an atom, so that state might gain up to some tenths of an eV by relaxing.", "These further numbers aren't settled. A state at a charge of −3 isn't counted, since a carrier is held only weakly or loosely, and a distortion that wasn't calculated might trap it. If it is counted, then by HSE06's own states, at +1, 0, −1, −2 and −3, (−2/−3) lies 0.17 eV below the conduction-band bottom. The energy of so spread an electron depends on the cell. At its one k-point, the perfect crystal's lowest empty level lies 0.00 eV above the conduction-band bottom, and the electron gains up to 0.13 eV by exchange with itself.", "In the study in r²SCAN, the last electron at a charge of −2 is bound hardly more deeply, if at all, than one that traps itself in the perfect crystal, which gains 0.82 eV with its self-interaction avoided. So it may belong or pass to the host, and that charge may not be stable. In such a compound of Ti, HSE06's gap may be too wide as well as too narrow, and the levels' depths err with it."]}, "run_times": {"this_property": ["Our DFT code, r²SCAN single point (6 atoms, 4×4×4 k-mesh): 4 s on 4 vCPUs (AMD EPYC).", "Our DFT code, HSE06 single point (6 atoms, 4×4×4 k-mesh): 13 s on 16 vCPUs (AMD EPYC).", "Our DFT code, r²SCAN single point with band energies (6 atoms, 6×6×6 k-mesh, bands at 4 k-points): 5 s on 4 vCPUs (AMD EPYC).", "Our DFT code, r²SCAN DFPT Γ-point phonons, permittivity and Born charges with their ground state (6 atoms, 4×4×4 k-mesh, further k-points of its own for the field's response): 20 s on 4 vCPUs (AMD EPYC).", "pydefect, finite-size charge corrections, 47 runs: 2 to 3 s each on 4 vCPUs (AMD EPYC), summing to 95 s.", "Its runs, timed or not, include those on the perfect crystal, and the semilocal search for the defect's structures."]}}